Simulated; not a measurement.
{"formula": "CsTl2NbSe4", "space_group": "I222", "property": "spin–orbit splittings at the band edges", "method": {"name": "r²SCAN with spin–orbit coupling", "program": "dft", "known_error": "In our tests on 11 semiconductors with no atom heavier than tellurium, r²SCAN's split-off energies were typically 5% under the measured ones (in Carrier and Wei, arXiv:cond-mat/0403409), while its gaps are usually too narrow, and its spin splittings have had only one test against measurement (Sakano et al., arXiv:1205.3005)."}, "notes": ["The bands, and so the gap, were made self-consistent with spin–orbit coupling, with no atom moved."], "caution": "The crystal's structure or ground state is in some doubt; see the notes after the results.", "structure": {"cell": {"a": 7.429, "b": 8.38, "c": 8.98}, "sites": [["Cs", "2a", 0, 0, 0], ["Tl", "4j", 0, 0.5, 0.3049], ["Nb", "2c", 0, 0, 0.5], ["Se", "8k", 0.1931, 0.1692, 0.6464]], "relaxed_in": "r²SCAN+rVV10", "starting_structure": "a calculated one from the Alexandria database"}, "values": {"r²SCAN_gap_without_the_coupling_eV": 0.1, "r²SCAN_gap_with_the_coupling_eV": 0.0}, "ground_state": {"method": "r²SCAN+rVV10", "program": "dft", "energy_above_hull_meV_per_atom": 70, "magnetic_order": "none"}, "notes_on_the_results": {"notes": ["With the coupling any gap is under 0.05 eV in this functional, so there are no band edges to tell of.", "HSE06 with the coupling keeps a gap, of 0.21 eV.", "The remaining notes are on the crystal's structure and ground state.", "In r²SCAN+rVV10, a gap as narrow as this crystal's is often half the real one, or less."]}, "run_times": {"this_property": ["r²SCAN single point, 2 runs (8 atoms): 17 s (32 k-points) and 39 s (7×7×7 k-mesh) on 4 vCPUs (Intel Xeon).", "r²SCAN single point with band energies (8 atoms, 96 k-points, bands at 91 k-points): 17 s on 16 vCPUs (Intel Xeon).", "r²SCAN single point with band energies (8 atoms, 96 k-points, bands at 8 k-points): 26 s on 4 vCPUs (Intel Xeon).", "r²SCAN+SOC single point with band energies (8 atoms, 4×4×4 k-mesh, with a search for the band edges over many further k-points): 51 s on 16 vCPUs (Intel Xeon).", "Together these used 24 vCPU-minutes."]}}